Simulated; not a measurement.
{"formula": "ZrRhGa5", "space_group": "P4/mmm", "property": "electric field gradients and quadrupole couplings", "method": {"name": "r²SCAN", "program": "dft", "known_error": "In our tests on 74 crystals, 83 quadrupole couplings of various elements lay typically 10% from the measured ones, and within 25% four times in five, though small ones can be far off."}, "notes": ["The gradients are for atoms at rest. Vzz is the tensor's principal value of largest size. A coupling is the size of eQVzz/h, for the isotope's tabulated quadrupole moment Q (Stone, IAEA, INDC(NDS)-0833, 2021). A site's number counts its element's sites in the structure's order."], "caution": "Some of these results are doubtful; see the notes after them.", "values": {"sites": {"Zr": {"Vzz_1e21_V_per_m2": -3.97, "asymmetry": 0.0, "isotope": "91Zr", "quadrupole_coupling_size_MHz": 16.9, "highest_NQR_line_MHz": 5.07}, "Rh": {"Vzz_1e21_V_per_m2": 0.39, "asymmetry": 0.0}, "Ga1": {"Vzz_1e21_V_per_m2": 4.4, "asymmetry": 0.0, "Vzz_axis": "along c", "isotope": "69Ga", "quadrupole_coupling_size_MHz": 18.2, "highest_NQR_line_MHz": 9.1}, "Ga2": {"Vzz_1e21_V_per_m2": 12.3, "asymmetry": 0.51, "Vzz_axis": "at right angles to c", "isotope": "69Ga", "quadrupole_coupling_size_MHz": 51.0, "highest_NQR_line_MHz": 26.6}}}, "structure": {"cell": {"a": 4.199, "c": 6.677}, "sites": [["Zr", "1a", 0, 0, 0], ["Rh", "1b", 0, 0, 0.5], ["Ga", "1c", 0.5, 0.5, 0], ["Ga", "4i", 0, 0.5, 0.2951]], "relaxed_in": "r²SCAN", "starting_structure": "a calculated one, made by putting other elements into a structure from the Materials Project or the Crystallography Open Database and relaxing it with the learned potential PET-OMat"}, "ground_state": {"method": "r²SCAN", "program": "dft", "energy_above_hull_meV_per_atom": 0, "magnetic_order": "none"}, "notes_on_the_results": {"notes": ["By Löwdin's projections, Ga1's p orbital along the axis of Vzz holds 0.67 electrons, and the two across it 0.76 each on average; Ga2's p orbital along the axis of Vzz holds 0.53 electrons, and the two across it 0.76 each on average. These counts move charge from anions to cations, so they compare only between sites with like neighbours, and to about 0.03 electron. In our tests such counts followed large changes of a gradient, but not always those of about 10%.", "At Zr and Rh, a coarser mesh of k-points may change the gradient by up to a quarter, or by 0.04 × 10²¹ V/m² where it is small."]}, "run_times": {"this_property": ["r²SCAN single point with electric field gradients (7 atoms, 3,388 k-points): 14 s on 16 vCPUs (AMD EPYC).", "r²SCAN single point with electric field gradients (7 atoms, 1,536 k-points): 20 s on 4 vCPUs (AMD EPYC).", "r²SCAN single point (7 atoms, 720 k-points): 15 s on 4 vCPUs (AMD EPYC).", "Together these used 6.1 vCPU-minutes."]}}